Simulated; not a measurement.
{"formula": "RbGeCl5", "space_group": "Imm2", "property": "relaxed structure and formation energy", "method": {"name": "r²SCAN+rVV10", "program": "dft"}, "notes": ["A learned potential took the relaxation's first steps, and DFT finished it. No distortion of lower symmetry was looked for, except any that an order of spins or orbitals brings, so the crystal may be unstable against one.", "The hull is built from a list of measured and predicted phases of these elements, in the same method. Most of those were relaxed by a learned potential and then loosely by DFT, which in a few left the potential's cell as it was.", "A label such as Cl1 counts that element's sites, in the structure's order.", "The formation energy is relative to bcc Rb, diamond Ge and Cl₂ molecules.", "Our list of phases has no other structure of this formula, so none was compared.", "The gap of a halide in r²SCAN+rVV10 is typically 25 to 35% too narrow, by our tests."], "structure": {"cell": {"a": 7.732, "b": 9.836, "c": 6.122}, "sites": [["Rb", "2a", 0, 0, 0], ["Ge", "2b", 0, 0.5, 0.0137], ["Cl", "2b", 0, 0.5, 0.6592], ["Cl", "4c", 0.2028, 0, 0.5127], ["Cl", "4d", 0, 0.3094, 0.1987]], "relaxed_in": "r²SCAN+rVV10", "before_relaxation": {"source": "a calculated one from the Alexandria database", "space_group": "Imm2", "cell": {"a": 7.944, "b": 10.332, "c": 6.277}, "sites": [["Rb", "2a", 0, 0, 0], ["Ge", "2b", 0, 0.5, 0.0055], ["Cl", "2b", 0, 0.5, 0.6571], ["Cl", "4c", 0.2066, 0, 0.5101], ["Cl", "4d", 0, 0.3146, 0.1823]]}}, "values": {"formation_energy_eV_per_atom": -1.39, "energy_above_hull_meV_per_atom": 120, "cohesive_energy_eV_per_atom": 3.03, "band_gap_eV": 3.16, "gap_is_direct": true, "least_direct_gap_eV": 3.16, "density_g_per_cm3": 2.39, "volume_Å3_per_atom": 33.26, "magnetic_order": "none", "dimensions_of_bonding": 3, "is_polar": true, "nearest_neighbours_Å": {"Ge–Cl": 2.17, "Rb–Cl": 3.28}, "neighbours": {"Rb": "8 Cl (6 at 3.28 to 3.51 and 2 at 3.99 Å) [4 more Cl at 4.68 Å]", "Ge": "5 Cl (1 at 2.17, 2 at 2.19 and 2 at 2.30 Å) [GeCl₅ trigonal bipyramid]", "Cl1": "1 Ge at 2.17 Å and 2 Rb at 3.99 Å", "Cl2": "1 Ge at 2.30 Å and 2 Rb at 3.37 and 3.51 Å", "Cl3": "1 Ge at 2.19 Å and 1 Rb at 3.28 Å"}, "lowest_mixture_of_other_formulas": [{"formula": "Rb2GeCl6", "space_group": "Fm-3m", "share_of_atoms": 0.643, "formation_energy_eV_per_atom": -1.708, "structure_is_by_analogy": true}, {"formula": "GeCl4", "space_group": "P2_1/c", "share_of_atoms": 0.357, "formation_energy_eV_per_atom": -1.155, "structure_is_from": "the Materials Project"}], "energy_above_that_mixture_meV_per_atom": 120}, "notes_on_the_results": {"notes": ["No moments survive from a start with parallel spins.", "The band gap is direct, at Γ."], "on_the_method": {"known_error": "On compounds with a large volume per atom in our tests, it missed measured formation enthalpies by 0.06 eV per atom and volumes by 1.7% on average. Its competing phases and elements may have used any of our builds. Put on one zero, their energies agreed within 0.13 meV per atom in nine of ten, but about one magnetic run in fifty ended in another state."}}, "run_times": {"relaxation_and_ground_state": ["The learned potential PET-MAD, first guess at the structure, which DFT may not use (7 atoms): 19 s on 4 vCPUs (AMD EPYC).", "r²SCAN+rVV10 single point, 2 runs (7 atoms): 11 s (160 k-points) and 16 s (45 k-points, spin-polarised) on 4 vCPUs (Intel Xeon).", "r²SCAN+rVV10 relaxation (7 atoms, 45 k-points, 6 steps): 16 s on 4 vCPUs (Intel Xeon).", "r²SCAN+rVV10 single point with band energies, 2 runs (7 atoms, 45 k-points): 10 s (bands at 4 k-points) and 20 s (bands at 71 k-points) on 4 vCPUs (Intel Xeon).", "Together these used 6.1 vCPU-minutes."]}}